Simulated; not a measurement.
{"formula": "La2O3", "space_group": "P-3m1", "property": "Bader charges", "method": {"name": "r²SCAN, with Bader's analysis of the density", "program": "our DFT code", "known_error": "In our tests on over 100 crystals, our DFT code's and VASP's mean charges of an element differed by 0.01 e in the median, and by about 0.3 e at most, in perchlorates, where our DFT code's match a calculation with all the electrons."}, "notes": ["Sites are numbered by element in the order of the structure's list, and are given only where an element's atoms differ by 0.05 e or more.", "A Bader charge is not an oxidation state: in a salt it's usually smaller, and in an alloy it also counts how the atoms share the space.", "Our own script averages the atoms' charges, and gives any maximum of the density on a bond between two like atoms of a non-metal or metalloid to those atoms.", "The remaining notes are on the crystal's structure and ground state.", "The gap in r²SCAN is typically 20 to 30% too narrow, by our tests."], "values": {"mean_charges_e": {"La": 2.09, "O": -1.39}, "charges_of_unlike_sites_e": {"O1": -1.44, "O2": -1.37}, "mean_basin_volumes_Å3": {"La": 18.8, "O": 14.8}}, "structure": {"cell": {"a": 3.935, "c": 6.126}, "sites": [["La", "2d", "1/3", "2/3", 0.2461], ["O", "1a", 0, 0, 0], ["O", "2d", "1/3", "2/3", 0.6461]], "relaxed_in": "r²SCAN", "starting_structure": "a calculated one from the Materials Project"}, "ground_state": {"method": "r²SCAN", "program": "our DFT code", "energy_above_hull_meV_per_atom": 0, "magnetic_order": "none"}, "run_times": {"this_property": ["Our DFT code, r²SCAN single point with Bader charges (5 atoms, 450 k-points): 3 s on 4 vCPUs (AMD EPYC)."]}}